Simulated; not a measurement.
{"formula": "Cu2NiSiSe4", "space_group": "Fmm2", "property": "Bader charges", "method": {"name": "r²SCAN, with Bader's analysis of the density", "program": "our DFT code", "known_error": "In our tests on over 100 crystals, our DFT code's and VASP's mean charges of an element differed by 0.01 e in the median, and by about 0.3 e at most, in perchlorates, where our DFT code's match a calculation with all the electrons."}, "notes": ["A Bader charge is not an oxidation state: in a salt it's usually smaller, and in an alloy it also counts how the atoms share the space.", "Our own script averages the atoms' charges, and gives any maximum of the density on a bond between two like atoms of a non-metal or metalloid to those atoms.", "Electrons between the atoms, as in an electride, count as an atom's unless the density has a maximum there.", "The remaining notes are on the crystal's structure and ground state.", "Without a U, r²SCAN can turn an insulating sulfide or selenide with moments into a metal, as r²SCAN did GaV₄S₈ in our tests, though most such metals had no gap in HSE06 either.", "r²SCAN can give a metal moments that are too large, or that the real one lacks, and can choose the wrong order."], "values": {"mean_charges_e": {"Cu": 0.44, "Ni": 0.62, "Si": 2.06, "Se": -0.89}, "mean_basin_volumes_Å3": {"Cu": 14.7, "Ni": 14.6, "Si": 9.5, "Se": 27.7}}, "structure": {"cell": {"a": 7.658, "b": 7.923, "c": 10.821}, "sites": [["Cu", "8b", 0.25, 0.25, 0], ["Ni", "4a", 0, 0, 0.2398], ["Si", "4a", 0, 0, 0.7539], ["Se", "8c", 0, 0.2383, 0.6318], ["Se", "8d", 0.2477, 0, 0.8762]], "relaxed_in": "r²SCAN", "starting_structure": "a calculated one from the Alexandria database"}, "ground_state": {"method": "r²SCAN", "program": "our DFT code", "energy_above_hull_meV_per_atom": 39, "magnetic_order": "antiferromagnetic"}, "notes_on_the_results": {"notes": ["The remaining notes are on the crystal's structure and ground state.", "The crystal's relaxation began in space group I-42m with 8 atoms in the primitive cell, and didn't keep that symmetry."]}, "run_times": {"this_property": ["Our DFT code, r²SCAN single point with Bader charges (32 atoms, 256 k-points, spin-polarised): 19 min on 32 vCPUs (AMD EPYC)."]}}